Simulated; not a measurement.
{"title": "La dissolved in Ti₅Si₃", "series": ["Guests in Ti₅Si₃, on the Si site", "Guests in Ti₅Si₃, on the Ti site", "La in silicides, on a metal's site", "La in silicides, on a non-metal's site"], "method": "Plane-wave PAW DFT in our DFT code, in a neutral periodic cell of the ideal crystal, of fixed size, at 0 K, with no zero-point energy or spin–orbit coupling. The learned potential PET-OMat-S 1.0 proposed starting structures, and gives none of the values. r²SCAN relaxed them with quicker settings: a 2×2×2 k-mesh, a smearing of 0.2 eV, coarser grids, larger cores for a host's late metals, and plane waves that fade out around 390 eV. r²SCAN's energies are single points at those structures, on a 5×5×5 mesh (interpolated from a coarser one) with that cutoff at 390 eV and a search for lower electronic and magnetic states, and are extrapolated from a smearing of 0.1 eV to none. PBEsol, RPBE and optB86b-vdW gave single points on the coarse mesh, with spin only where r²SCAN has moments and with those structures stretched to each one's own lattice, and take r²SCAN's correction for the mesh.", "definitions": "A solution energy is that of putting one guest atom in the crystal, and is positive where that costs energy. The guest comes from double hexagonal close-packed La. A removed host atom goes to a reservoir at either of two limits. Each is where the host meets that pure element (hexagonal close-packed Ti; diamond-cubic Si) or, if that comes first, where the other element's vacancies cost nothing. Each method has its own limits, which are named as in r²SCAN. These are outer bounds, which ignore antisites, the host's other compounds and any that the guest would form. A relaxation volume is by how much the defect would swell the crystal at a fixed shape (which the bulk modulus also assumes), from the cell's pressure. The strain energy is roughly what that swelling would take off the solution energy, and hasn't been taken off. A route's highest saddle includes the making of any vacancy, and so is its activation energy in equilibrium, along its easiest direction. Routes and sites that aren't listed aren't compared, and may be lower.", "known_errors": "These solution energies haven't been checked against measurements. In compounds, activation energies were on average 51% off the measured ones, and 9 of 10 were too high. That misses our mark for the values. In tests, a final mesh 1.6 times as dense moved 9 solution energies by 0.03 eV on average (0.9% of their size, and 0.06 eV at most). Cells of twice the size moved 15 solution energies by 0.05 eV on average (1.4% of their size, and 0.19 eV at most). VASP in our DFT code's place moved 9 solution energies by 0.01 eV on average (0.3% of their size, and 0.03 eV at most).", "doubts": ["Some of these results are doubtful; see the notes after them."], "host": {"name": "Ti₅Si₃", "structure": "Mn₅Si₃ type", "space_group": "P6_3/mcm (193)", "r²SCAN lattice constants, Å": [7.444, 7.444, 5.113], "r²SCAN bulk modulus, GPa": 148, "supercell": "144 sites, at least 12.89 Å from their images", "formation energy, eV per atom": {"r²SCAN": -0.81, "PBEsol": -0.84, "RPBE": -0.75, "optB86b-vdW": -0.78}, "r²SCAN chemical potentials, in eV from the pure elements'": {"Ti-rich": {"Ti": 0.0, "Si": -2.17}, "Si-rich": {"Ti": -1.3, "Si": 0.0}}}, "sites": {"on the Ti site": {"solution energy, eV": {"against pure Ti": {"r²SCAN": 2.52, "PBEsol": 2.3, "RPBE": 2.21, "optB86b-vdW": 2.2}, "Ti-rich": {"r²SCAN": 2.52, "PBEsol": 2.3, "RPBE": 2.21, "optB86b-vdW": 2.2}, "Si-rich": {"r²SCAN": 1.21, "PBEsol": 0.96, "RPBE": 1.01, "optB86b-vdW": 0.96}}, "agreement": "r²SCAN, PBEsol, RPBE and optB86b-vdW put its value against pure Ti from 2.20 to 2.52 eV, a spread of 13% of r²SCAN's value.", "in r²SCAN": {"guest's nearest atoms' distances, Å": {"Si": [2.77, 2.77, 3.04, 3.04, 3.04], "Ti": [3.05, 3.05, 3.19, 3.19, 3.19, 3.19, 3.35, 3.35, 3.35, 3.35]}, "guest's moment, μB": 0.0, "relaxation volume, Å³": 16.9, "those distances in the perfect crystal, Å": {"Si": [2.56, 2.56, 2.66, 2.77, 2.77], "Ti": [3.12, 3.12, 3.12, 3.12, 3.16, 3.16, 3.16, 3.16, 3.23, 3.23]}, "guest's distance from the site, Å": 0.36, "largest move of a host atom, Å": 0.24, "strain energy of the fixed cell, eV": 0.06, "atoms around the guest (x y z from it, Å)": "Si 2.40 1.38 0.00; Si -2.40 -1.38 0.00; Si 1.52 -2.63 0.00; Si 0.71 -1.22 2.69; Si 0.71 -1.22 -2.69; Ti 0.27 3.04 0.00; Ti -2.77 1.29 0.00; Ti 1.16 1.33 2.66; Ti -1.73 -0.34 2.66; Ti -1.73 -0.34 -2.66; Ti 1.16 1.33 -2.66; Ti 2.97 -0.84 1.29; Ti -0.76 -2.99 1.29; Ti 2.97 -0.84 -1.29; Ti -0.76 -2.99 -1.29", "each Wyckoff site's energy over the lowest, with the quicker settings, eV": [["4d", 2.0], ["6g", 0.0]]}}, "on the Si site": {"solution energy, eV": {"against pure Si": {"r²SCAN": 5.61, "PBEsol": 5.29, "RPBE": 5.44, "optB86b-vdW": 5.19}, "Ti-rich": {"r²SCAN": 3.44, "PBEsol": 3.05, "RPBE": 3.44, "optB86b-vdW": 3.12}, "Si-rich": {"r²SCAN": 5.61, "PBEsol": 5.29, "RPBE": 5.44, "optB86b-vdW": 5.19}}, "agreement": "r²SCAN, PBEsol, RPBE and optB86b-vdW put its value against pure Si from 5.19 to 5.61 eV, a spread of 7% of r²SCAN's value.", "in r²SCAN": {"guest's nearest atoms' distances, Å": {"Ti": [2.52, 2.52, 2.83, 2.83, 2.83, 2.83, 2.88, 2.88, 3.18], "Si": [3.12, 3.12]}, "guest's moment, μB": 0.03, "relaxation volume, Å³": 14.2, "those distances in the perfect crystal, Å": {"Ti": [2.56, 2.56, 2.63, 2.63, 2.63, 2.63, 2.66, 2.77, 2.77], "Si": [3.02, 3.02]}, "guest's distance from the site, Å": 0.31, "largest move of a host atom, Å": 0.22, "strain energy of the fixed cell, eV": 0.04, "atoms around the guest (x y z from it, Å)": "Ti 2.42 -0.68 0.00; Ti -0.63 -2.44 0.00; Ti 1.37 2.11 1.30; Ti 1.37 2.11 -1.30; Ti -2.51 -0.13 1.30; Ti -2.51 -0.13 -1.30; Ti 0.39 -0.68 -2.77; Ti 0.39 -0.68 2.77; Si -0.96 1.66 -2.46; Si -0.96 1.66 2.46; Ti -1.59 2.75 0.00"}}}, "compared": {"Ti-rich": {"lowest of these sites": {"r²SCAN": "Ti site", "PBEsol": "Ti site", "RPBE": "Ti site", "optB86b-vdW": "Ti site"}, "each route's highest saddle over the guest on its lowest site, eV": {"by Ti vacancies": {"r²SCAN": 5.38, "PBEsol": 5.44, "RPBE": 4.96, "optB86b-vdW": 5.22}}}, "Si-rich": {"lowest of these sites": {"r²SCAN": "Ti site", "PBEsol": "Ti site", "RPBE": "Ti site", "optB86b-vdW": "Ti site"}, "each route's highest saddle over the guest on its lowest site, eV": {"by Ti vacancies": {"r²SCAN": 4.07, "PBEsol": 4.1, "RPBE": 3.76, "optB86b-vdW": 3.98}}}}, "notes_on_the_results": {"doubts": ["The route by Ti vacancies has doubts, which its own record lists."]}, "run_times": ["r²SCAN relaxation of the perfect supercell, in our DFT code (144 atoms): 132 s on 16 vCPUs (AMD EPYC).", "r²SCAN single points at the full cutoff, on the fine mesh with a search for lower electronic states, and on the coarse mesh, in our DFT code (144 atoms): 1,320 s on 32 vCPUs (AMD EPYC).", "single points in PBEsol, RPBE, optB86b-vdW, in our DFT code (144 atoms): 230 s on 8 vCPUs (AMD EPYC).", "relaxations of a reference crystal or molecule in each functional, in our DFT code, 8 runs (2 to 16 atoms): 5 to 34 s each on 8 vCPUs (AMD EPYC).", "a search for single sites' forms with the learned potential PET-OMat-S 1.0, which only proposes structures, 2 runs (144 atoms): 55 to 119 s each on 4 vCPUs (Intel Xeon).", "r²SCAN relaxations of one site, in our DFT code, 2 runs (144 atoms): 164 to 230 s each on 8 vCPUs (AMD EPYC).", "r²SCAN single points at the full cutoff, on the fine mesh with a search for lower electronic states, and on the coarse mesh, in our DFT code, 2 runs (144 atoms): 102 to 163 s each on one H100.", "single points in PBEsol, RPBE, optB86b-vdW, in our DFT code, 2 runs (144 atoms): 14 to 36 s each on one H100."]}